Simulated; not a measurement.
{"reaction": "Ta(OMe)5 + H2O → Ta(OH)(OMe)4 + MeOH", "what": "Exchange of OMe in pentamethoxotantalum with H2O, in the gas", "ligands": {"OMe": "methoxo", "OH": "hydroxo"}, "about": "Each species is calculated as one uncharged molecule in vacuum, in its lowest form found, whatever its form in a real solid, liquid or vapour. Molecules are chosen to fill series, and some have never been made.", "series": ["Exchange of X in TaX5 with H2O, in the gas", "Exchange of OMe in Ta(OMe)5 with a co-reactant, in the gas"], "method": {"program": "The DFT code, in Gaussian basis sets, with all electrons and scalar relativity (X2C).", "structures": "Shapes, conformers and spins were searched with the learned potential OrbMol-v2. The lowest few of each spin were then relaxed in PBE0-D3(BJ), which also gave the harmonic vibrations. That used x2c-TZVPPall on C and H, and the energies' basis on other atoms.", "energies": "Single points on those structures, each with a search for lower electronic states, in x2c-TZVPPall (quadruple zeta from K on) with added diffuse functions, and with no counterpoise correction. Open shells are unrestricted, and so is a singlet where that lowers it. Each species has the spin that is lowest in ωB97M-V, which is the main method. ωB97M(2) is a double hybrid.", "CCSD(T)": "On restricted Hartree–Fock orbitals, in x2c-TZVPPall, plus MP2's change on going to x2c-QZVPPall with added diffuse functions. Hf to Hg instead have cc-pwCVTZ-PP and cc-pwCVQZ-PP, with core potentials. The valence is correlated, with any shells just under it, and the rest is frozen. It isn't extrapolated to a complete basis.", "thermal_terms": "An ideal gas at 1 bar, of rigid rotors with PBE0-D3(BJ)'s unscaled harmonic vibrations. The entropy of modes under about 100 cm⁻¹ is damped by Grimme's formula. Only one conformer counts, so entropies and free energies of floppy molecules are rough. All the methods share these terms, and the spin–orbit shift.", "charges_and_bond_orders": "Intrinsic charges and spin populations come from the DFT code's own form of intrinsic atomic orbitals, and bond orders are Wiberg–Mayer indices in similar orbitals.", "spin_orbit_coupling": "Its shift is that of self-consistent two-component PBE0, in a triple-zeta basis with spin–orbit core potentials on heavy atoms. A light degenerate radical has its first-order lowering instead, and a free F, Cl or Br atom has its hydride's shift plus that lowering (an atom's from the DFT code's built-in PBE atom)."}, "check_against_measurements": "This reaction counts as unchecked, as the check had too few cases like it. On 30 measured exchange enthalpies (nearly all the mean, per ligand, of replacing all of a centre's halides, methyls or hydrides with HF or water), ωB97M-V is off by a mean of 5 kJ/mol (11%), and passes the marks that were set beforehand.", "check_of_the_search": "Of 139 random reactions that were searched again, with 2.5 times the effort and other random starts, 0 of 263 species and 2 of 32 saddles came out over 4 kJ/mol lower. The largest fall in a barrier was 41 kJ/mol (13%). The reaction enthalpies moved by a mean of 0.1 kJ/mol (0.04%). That leaves out 1 whose repeat hadn't ended.", "products_less_reactants": {"enthalpy_at_298_K_kJ_per_mol": {"ωB97M-V": 5.9, "PBE0-D3(BJ)": 5.1, "r²SCAN-D4": 4.7, "ωB97M(2)": 7.5, "CCSD(T)": 8.9}, "agreement": "The 5 values agree on its sign. They span 4 kJ/mol, or 71% of ωB97M-V's.", "its_parts_kJ_per_mol": {"ωB97M-V electronic energy": 4.6, "spin–orbit shift": 0.0, "PBE0-D3(BJ) zero-point energy": 4.9, "heating to 298 K": -3.6}, "PBE0-D3(BJ)_entropy_at_298_K_J_per_mol_K": 8, "ωB97M-V_Gibbs_energy_at_1_bar_kJ_per_mol": {"298 K": 4, "500 K": 1, "700 K": -2}, "D3(BJ)_dispersion's_part_of_PBE0's_value_kJ_per_mol": 5.0}, "barrier": {"path": "One step, in the reactant's spin, in which one molecule of the co-reactant binds to the centre, and passes a hydrogen to the leaving ligand's donor atom. No other mechanism was searched, and one may be faster. Any complex of the two reactants isn't calculated here. Where a Lewis acid meets a base such as NH3 or H2O, the barrier from their complex can be higher by 100 kJ/mol or more.", "search": "It's the lowest found in 48 tries with the learned potential OrbMol-v2, refined in PBE0-D3(BJ). Only the potential's own saddle, which lies close by, was followed downhill to both sides.", "check_against_measurements": "This kind of step is unchecked, as the check had no such case. A check on 9 measured activation energies (of β-hydride elimination from alkyls of B, Al and Ga, and of the decay of SiH4, Si2H6 and GeH4) missed its marks, as only 5 gave a saddle in PBE0. With ωB97M-V added for such saddles, 9 of the same cases give one, and ωB97M-V is off by a mean of 10 kJ/mol (6.3%), and most on Si2H6, whose saddle lies under its products. Its changes between like molecules are 83% off, and too few are clear for a verdict.", "notes": ["The saddle lies below the separate reactants, which first bind to each other.", "In enthalpy the saddle lies below the separate products, so parting those takes more than this barrier."], "from_the_separate_reactants_to_the_saddle_without_tunnelling": {"enthalpy_at_298_K_kJ_per_mol": {"ωB97M-V": -20.8, "PBE0-D3(BJ)": -22.1, "r²SCAN-D4": -29.8, "ωB97M(2)": -20.6, "CCSD(T)": -20.7}, "agreement": "The 5 values agree on its sign. They span 9 kJ/mol, or 44% of ωB97M-V's.", "its_parts_kJ_per_mol": {"ωB97M-V electronic energy": -16.0, "spin–orbit shift": 0.4, "PBE0-D3(BJ) zero-point energy": 0.8, "heating to 298 K": -6.1}, "PBE0-D3(BJ)_entropy_at_298_K_J_per_mol_K": -166, "ωB97M-V_Gibbs_energy_at_1_bar_kJ_per_mol": {"298 K": 29, "500 K": 63, "700 K": 97}, "D3(BJ)_dispersion's_part_of_PBE0's_value_kJ_per_mol": -11.8}, "saddle_in_PBE0-D3(BJ)": {"imaginary_wavenumber_cm⁻¹": 827, "breaking": [{"bond": "O–H", "length_Å": 1.193, "order": 0.43}, {"bond": "Ta–O", "length_Å": 2.169, "order": 0.4}], "forming": [{"bond": "O–H", "length_Å": 1.22, "order": 0.4}, {"bond": "Ta–O", "length_Å": 2.203, "order": 0.39}], "moving_hydrogen's_intrinsic_charge_e": 0.37, "centre's_intrinsic_charge_e": 1.83, "atoms_Å": "Ta 0.000 0.000 0.000; C 2.137 -1.555 1.722; O 1.558 -0.792 0.718; H 1.368 -2.039 2.333; H 2.744 -0.918 2.372; H 2.786 -2.323 1.290; C 0.181 -3.022 -0.999; O -0.662 -1.991 -0.551; H -0.417 -3.891 -1.286; H 0.895 -3.327 -0.227; H 0.750 -2.689 -1.871; C 0.243 0.631 -3.003; O 0.695 0.348 -1.714; H 0.380 -0.241 -3.650; H -0.818 0.899 -2.993; H 0.817 1.463 -3.419; C -3.085 -0.061 -0.618; O -1.805 0.456 -0.475; H -3.650 0.015 0.320; H -3.051 -1.113 -0.922; H -3.635 0.502 -1.378; C -0.580 2.757 1.269; O 0.163 1.622 0.954; H -0.081 3.649 0.879; H -1.583 2.696 0.833; H -0.668 2.859 2.354; O -0.961 -1.196 1.581; H -0.967 -1.914 0.628; H -1.848 -0.938 1.836"}}, "rates": {"method": "Transition-state theory for this one path, with no tunnelling or recrossing, for a free precursor molecule in 100 Pa of the co-reactant. It's capped where the step or its reverse would outrun the collisions of hard spheres 5 Å across. Where the two bind by over about 90 kJ/mol, most of the precursor can be held as their complex, and reacts more slowly than this. It's the forward rate alone, in the high-pressure limit, so a small molecule at a reactor's pressure can be far slower, and a surface far faster. The rates aren't checked against measurements, and an error of 10 kJ/mol changes one 8-fold at 300 °C. The methods share their entropies, whose error can be tenfold too, and isn't in the spread.", "200 °C": {"log10_of_the_rate_per_s": {"ωB97M-V": 3.5, "PBE0-D3(BJ)": 3.7, "r²SCAN-D4": 4.5, "ωB97M(2)": 3.5, "CCSD(T)": 3.5}, "spread_across_methods_in_powers_of_ten": 1.0, "in_ωB97M-V": {"set_by": "the saddle", "ΔH_kJ_per_mol": -21, "log10_of_the_prefactor_of_exp(−ΔH/RT)_per_s": 1.2}}, "300 °C": {"log10_of_the_rate_per_s": {"ωB97M-V": 3.2, "PBE0-D3(BJ)": 3.3, "r²SCAN-D4": 4.0, "ωB97M(2)": 3.2, "CCSD(T)": 3.2}, "spread_across_methods_in_powers_of_ten": 0.8, "in_ωB97M-V": {"set_by": "the saddle", "ΔH_kJ_per_mol": -21, "log10_of_the_prefactor_of_exp(−ΔH/RT)_per_s": 1.3}}, "400 °C": {"log10_of_the_rate_per_s": {"ωB97M-V": 3.0, "PBE0-D3(BJ)": 3.1, "r²SCAN-D4": 3.7, "ωB97M(2)": 3.0, "CCSD(T)": 3.0}, "spread_across_methods_in_powers_of_ten": 0.7, "in_ωB97M-V": {"set_by": "the saddle", "ΔH_kJ_per_mol": -20, "log10_of_the_prefactor_of_exp(−ΔH/RT)_per_s": 1.4}}}, "species": [{"species": "Ta(OMe)5", "name": "pentamethoxotantalum", "formula": "C5H15O5Ta", "spin": "singlet", "starts_relaxed": {"by the learned potential": 40, "by DFT, until clearly higher": 1}, "in_PBE0-D3(BJ)": {"bonds_to_the_centre": [{"ligand": "OMe", "count": 3, "distances_Å": {"Ta–O": 1.904}, "bond_order": 0.92, "relaxed_force_constant_N_per_m": 350, "ligand's_intrinsic_charge_e": -0.35}, {"ligand": "OMe", "count": 1, "distances_Å": {"Ta–O": 1.887}, "bond_order": 0.95, "relaxed_force_constant_N_per_m": 383, "ligand's_intrinsic_charge_e": -0.35}, {"ligand": "OMe", "count": 1, "distances_Å": {"Ta–O": 1.918}, "bond_order": 0.88, "relaxed_force_constant_N_per_m": 325, "ligand's_intrinsic_charge_e": -0.38}], "angles_degrees": {"O–Ta–O": [86, 87, 89, 90, 92, 95, 118, 119, 123, 172]}, "centre's_charge_e": {"intrinsic": 1.85, "Bader": 3.02}, "dipole_moment_D": 0.89, "highest_filled_level_eV": -7.66, "orbital_gap_eV": 7.36, "zero_point_energy_kJ_per_mol": 549.5, "entropy_at_298_K_J_per_mol_K": 581, "strongest_harmonic_infrared_bands_[cm⁻¹,km/mol]": [[1147, 680], [1176, 449], [1187, 394], [1192, 278], [3017, 293]], "atoms_Å": "Ta 0.000 0.000 0.000; C 2.326 -1.004 1.881; O 1.570 -0.782 0.740; H 2.139 -2.003 2.288; H 2.079 -0.262 2.649; H 3.392 -0.925 1.646; C -0.458 -3.018 0.269; O -0.843 -1.714 -0.057; H -0.997 -3.358 1.159; H 0.617 -3.080 0.463; H -0.705 -3.690 -0.558; C 0.471 1.318 -2.729; O 0.843 0.638 -1.564; H 0.648 0.682 -3.600; H -0.587 1.595 -2.697; H 1.074 2.224 -2.833; C -3.064 0.411 -0.578; O -1.705 0.696 -0.536; H -3.591 0.889 0.255; H -3.226 -0.671 -0.516; H -3.500 0.779 -1.511; C -0.883 2.140 2.018; O -0.048 1.123 1.544; H -0.302 3.054 2.171; H -1.690 2.352 1.310; H -1.320 1.846 2.976"}}, {"species": "H2O", "name": "water", "formula": "H2O", "smiles": "O", "spin": "singlet"}, {"species": "Ta(OH)(OMe)4", "name": "hydroxotetramethoxotantalum", "formula": "C4H13O5Ta", "spin": "singlet", "starts_relaxed": {"by the learned potential": 40, "by DFT, until clearly higher": 3}, "in_PBE0-D3(BJ)": {"bonds_to_the_centre": [{"ligand": "OH", "count": 1, "distances_Å": {"Ta–O": 1.947}, "bond_order": 0.86, "relaxed_force_constant_N_per_m": 325, "ligand's_intrinsic_charge_e": -0.43}, {"ligand": "OMe", "count": 4, "distances_Å": {"Ta–O": 1.899}, "bond_order": 0.93, "relaxed_force_constant_N_per_m": 369, "ligand's_intrinsic_charge_e": -0.35}], "angles_degrees": {"O–Ta–O": [82, 87, 92, 94, 116, 122, 169]}, "centre's_charge_e": {"intrinsic": 1.85, "Bader": 3.01}, "dipole_moment_D": 0.34, "highest_filled_level_eV": -7.79, "orbital_gap_eV": 7.51, "zero_point_energy_kJ_per_mol": 475.9, "entropy_at_298_K_J_per_mol_K": 540, "strongest_harmonic_infrared_bands_[cm⁻¹,km/mol]": [[516, 223], [566, 263], [1150, 333], [1186, 249], [1197, 615]], "atoms_Å": "Ta 0.000 0.000 0.000; O -0.651 -0.442 1.781; H -1.323 0.118 2.172; C -2.178 2.250 0.622; O -1.206 1.466 0.032; H -1.827 3.280 0.731; H -2.444 1.878 1.623; H -3.089 2.255 0.015; C 1.364 -2.543 1.225; O 1.080 -1.544 0.299; H 0.749 -2.412 2.121; H 1.161 -3.529 0.796; H 2.420 -2.506 1.512; C 2.909 0.910 -0.329; O 1.523 1.088 -0.271; H 3.175 -0.141 -0.182; H 3.281 1.238 -1.304; H 3.392 1.512 0.445; C -0.591 -1.924 -2.314; O -0.754 -0.756 -1.561; H -0.307 -1.666 -3.337; H 0.184 -2.563 -1.880; H -1.533 -2.478 -2.345"}}, {"species": "MeOH", "name": "methanol", "formula": "CH4O", "smiles": "CO", "spin": "singlet"}], "run_times": ["search over shapes, conformers and spins, with the learned potential OrbMol-v2, 4 runs (3 to 26 atoms): 13 to 516 s each on 4 vCPUs (AMD EPYC).", "PBE0-D3(BJ) relaxations and vibrations, in the DFT code, 2 runs (23 to 26 atoms): 207 to 783 s each on 16 vCPUs (AMD EPYC).", "single points in four functionals, with PBE0's charges and bond orders, in the DFT code, 3 runs (23 to 29 atoms): 91 to 175 s each on 16 vCPUs (AMD EPYC, Intel Xeon).", "PBE0-D3(BJ) relaxations and vibrations, in the DFT code, 2 runs (3 to 6 atoms): 7 to 16 s each on 4 vCPUs (AMD EPYC).", "single points in four functionals, with PBE0's charges and bond orders, in the DFT code, 2 runs (3 to 6 atoms): 13 to 20 s each on 4 vCPUs (AMD EPYC).", "PBE0 single points without and with spin–orbit coupling, in the DFT code, 3 runs (23 to 29 atoms): 17 to 46 s each on 8 vCPUs (AMD EPYC).", "CCSD(T) in a triple-zeta basis, and MP2 in a quadruple-zeta one, in the DFT code, 3 runs (23 to 29 atoms): 34 to 79 s each on one H200.", "PBE0 single points without and with spin–orbit coupling, in the DFT code, 2 runs (3 to 6 atoms): 3 to 7 s each on 4 vCPUs (AMD EPYC).", "CCSD(T) in a triple-zeta basis, and MP2 in a quadruple-zeta one, in the DFT code, 2 runs (3 to 6 atoms): 3 to 5 s each on 4 vCPUs (AMD EPYC).", "search for the saddle point, with the learned potential OrbMol-v2 (29 atoms): 657 s on 4 vCPUs (Intel Xeon).", "PBE0-D3(BJ) saddle search and vibrations, in the DFT code (29 atoms): 334 s on 16 vCPUs (AMD EPYC)."]}